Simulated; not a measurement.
{"formula": "Y2Ni9In", "space_group": "Cmmm", "property": "electric field gradients and quadrupole couplings", "method": {"name": "r²SCAN", "program": "our DFT code", "known_error": "In our tests on 74 crystals, none a known magnet or with a U, 83 quadrupole couplings lay typically 10% from the measured ones, but small ones can be far off, and in four salts with nearly degenerate d orbitals Fe's Mössbauer splittings were mostly 1.6 to 3 times too large."}, "notes": ["The gradients are for atoms at rest. Vzz is the tensor's principal value of largest size. A coupling is the size of eQVzz/h, for the isotope's tabulated quadrupole moment Q (Stone, IAEA, INDC(NDS)-0833, 2021). A site's number counts its element's sites in the structure's order.", "Spin–orbit coupling is left out, which can move the gradients at and beside In. In our tests it moved some heavy elements' by next to nothing, and Bi's in Bi₂Se₃ by over half.", "The gradient at Ni1, Ni2, Ni3 and Ni4 is less sure than the known error says. In our repeats of gradients over 0.3 × 10²¹ V/m² that passed our other checks, our DFT code's and VASP's sizes differed by over a quarter at 17 of 48 sites of Ni and 12 of 44 of Ir, against 4% of all others.", "The gradients are those of the magnetic state, whose order, uneven filling of the orbitals or slight distortion can give a site a gradient or an asymmetry that the structure's symmetry forbids. Where it makes a site's atoms differ, the largest is given. An NQR line leaves out the hyperfine field of that order, which would split it."], "caution": "Some of these results are doubtful; see the notes after them.", "values": {"sites": {"Y": {"Vzz_1e21_V_per_m2": 7.6, "asymmetry": 0.37}, "Ni1": {"Vzz_1e21_V_per_m2": -1.61, "asymmetry": 0.76, "isotope": "61Ni", "quadrupole_coupling_size_MHz": 6.3, "highest_NQR_line_MHz": 3.44}, "Ni2": {"Vzz_1e21_V_per_m2": -1.32, "asymmetry": 0.15, "isotope": "61Ni", "quadrupole_coupling_size_MHz": 5.16, "highest_NQR_line_MHz": 2.59}, "Ni3": {"Vzz_1e21_V_per_m2": -1.33, "asymmetry": 0.53, "isotope": "61Ni", "quadrupole_coupling_size_MHz": 5.19, "highest_NQR_line_MHz": 2.71}, "Ni4": {"Vzz_1e21_V_per_m2": -0.84, "asymmetry": 0.82, "isotope": "61Ni", "quadrupole_coupling_size_MHz": 3.27, "highest_NQR_line_MHz": 1.81}, "In": {"Vzz_1e21_V_per_m2": -16.2, "asymmetry": 0.75, "Vzz_axis": "along b", "isotope": "115In", "quadrupole_coupling_size_MHz": 303, "highest_NQR_line_MHz": 48.0}}}, "structure": {"cell": {"a": 4.836, "b": 8.744, "c": 8.028}, "sites": [["Y", "4k", 0, 0, 0.2264], ["Ni", "2b", 0.5, 0, 0], ["Ni", "4e", 0.25, 0.25, 0], ["Ni", "4f", 0.25, 0.25, 0.5], ["Ni", "8n", 0, 0.3188, 0.244], ["In", "2c", 0.5, 0, 0.5]], "relaxed_in": "r²SCAN", "starting_structure": "a guess, made by putting other elements into a structure that a learned potential had relaxed, and scaling its cell"}, "ground_state": {"method": "r²SCAN", "program": "our DFT code", "energy_above_hull_meV_per_atom": 43, "magnetic_order": "ferromagnetic"}, "notes_on_the_results": {"notes": ["By Löwdin's projections, In's p orbital along the axis of Vzz holds 0.98 electrons, and the two across it 0.87 each on average. These counts move charge from anions to cations, so they compare only between sites with like neighbours, and to about 0.03 electron. In our tests an imbalance of under 0.2 electron followed the gradient poorly.", "At Y, Ni1, Ni2, Ni3 and Ni4, a coarser mesh of k-points may change the gradient by up to a quarter, or by 0.04 × 10²¹ V/m² where it is small.", "Where the asymmetry is near 1, Vzz's sign and axis say little.", "The remaining notes are on the crystal's structure and ground state.", "DFT often gives a metal weak moments that the real one lacks, so this one's may not be real."]}, "run_times": {"this_property": ["Our DFT code, r²SCAN single point with electric field gradients, 2 runs (12 atoms, spin-polarised): 73 s (1,080 k-points) and 86 s (480 k-points) on 16 vCPUs.", "Our DFT code, r²SCAN single point (12 atoms, 480 k-points, spin-polarised): 61 s on 16 vCPUs (AMD EPYC).", "Together these used 59 vCPU-minutes."]}}